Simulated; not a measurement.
{"formula": "Ta3SCl7", "space_group": "Cm", "property": "electric field gradients and quadrupole couplings", "method": {"name": "r²SCAN+rVV10", "program": "dft", "known_error": "In our tests on 74 crystals, 83 quadrupole couplings of various elements lay typically 10% from the measured ones, and within 25% four times in five, though small ones can be far off."}, "notes": ["The gradients are for atoms at rest. Vzz is the tensor's principal value of largest size. A coupling is the size of eQVzz/h, for the isotope's tabulated quadrupole moment Q (Stone, IAEA, INDC(NDS)-0833, 2021). A site's number counts its element's sites in the structure's order.", "Spin–orbit coupling is left out, which can move the gradients at and beside Ta. In our tests it moved some heavy elements' by next to nothing, and Bi's in Bi₂Se₃ by over half."], "caution": "Some of these results are doubtful; see the notes after them.", "structure": {"cell": {"a": 11.743, "b": 6.776, "c": 8.354, "beta": 133.58}, "sites": [["Ta", "2a", 0, 0, 0], ["Ta", "4b", 0.2081, 0.2068, 0.0022], ["S", "2a", -0.0026, 0, 0.7117], ["Cl", "2a", 0.4347, 0, 0.264], ["Cl", "2a", 0.531, 0, 0.7839], ["Cl", "2a", 0.9135, 0, 0.2205], ["Cl", "4b", 0.1805, 0.2516, 0.26], ["Cl", "4b", 0.2816, 0.2482, 0.7828]], "relaxed_in": "r²SCAN+rVV10", "starting_structure": "a calculated one from the Alexandria database"}, "values": {"sites": {"Ta1": {"Vzz_1e21_V_per_m2": -20.1, "asymmetry": 0.09, "isotope": "181Ta", "quadrupole_coupling_size_MHz": 1540, "highest_NQR_line_MHz": 330}, "Ta2": {"Vzz_1e21_V_per_m2": -20.4, "asymmetry": 0.07, "isotope": "181Ta", "quadrupole_coupling_size_MHz": 1563, "highest_NQR_line_MHz": 335}, "S": {"Vzz_1e21_V_per_m2": -1.13, "asymmetry": 0.03, "isotope": "33S", "quadrupole_coupling_size_MHz": 1.89, "highest_NQR_line_MHz": 0.947}, "Cl1": {"Vzz_1e21_V_per_m2": -6.54, "asymmetry": 0.33, "Vzz_axis": "at 88° to its shortest bond (to Ta)", "isotope": "35Cl", "quadrupole_coupling_size_MHz": 12.9, "highest_NQR_line_MHz": 6.58}, "Cl2": {"Vzz_1e21_V_per_m2": 8.74, "asymmetry": 0.82, "Vzz_axis": "along b", "isotope": "35Cl", "quadrupole_coupling_size_MHz": 17.3, "highest_NQR_line_MHz": 9.56}, "Cl3": {"Vzz_1e21_V_per_m2": -4.38, "asymmetry": 0.0, "Vzz_axis": "at 59° to its shortest bond (to Ta)", "isotope": "35Cl", "quadrupole_coupling_size_MHz": 8.66, "highest_NQR_line_MHz": 4.33}, "Cl4": {"Vzz_1e21_V_per_m2": -6.56, "asymmetry": 0.3, "Vzz_axis": "at 88° to its shortest bond (to Ta)", "isotope": "35Cl", "quadrupole_coupling_size_MHz": 13.0, "highest_NQR_line_MHz": 6.58}, "Cl5": {"Vzz_1e21_V_per_m2": 8.68, "asymmetry": 0.8, "Vzz_axis": "at 38° to its shortest bond (to Ta)", "isotope": "35Cl", "quadrupole_coupling_size_MHz": 17.1, "highest_NQR_line_MHz": 9.44}}}, "ground_state": {"method": "r²SCAN+rVV10", "program": "dft", "energy_above_hull_meV_per_atom": 0, "magnetic_order": "none"}, "notes_on_the_results": {"notes": ["By Löwdin's projections, Cl2's p orbital along the axis of Vzz holds 1.69 electrons, and the two across it 1.84 each on average; Cl4's p orbital along the axis of Vzz holds 1.82 electrons, and the two across it 1.71 each on average; Cl5's p orbital along the axis of Vzz holds 1.69 electrons, and the two across it 1.84 each on average. These counts move charge from anions to cations, so they compare only between sites with like neighbours, and to about 0.03 electron. In our tests an imbalance of under 0.2 electron followed the gradient poorly.", "Where the asymmetry is near 1, Vzz's sign and axis say little.", "The remaining notes are on the crystal's structure and ground state.", "At its size, the gap in r²SCAN+rVV10 is typically 20 to 40% too narrow, by our tests, and can be under half the real one."]}, "run_times": {"this_property": ["r²SCAN+rVV10 single point with electric field gradients (11 atoms, 180 k-points): 14 s on 16 vCPUs (Intel Xeon).", "r²SCAN+rVV10 single point (11 atoms, 180 k-points): 17 s on 16 vCPUs (Intel Xeon).", "Together these used 8.3 vCPU-minutes."]}}